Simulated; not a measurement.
{"formula": "Pt4CuZnAl2", "space_group": "R-3m", "property": "electric field gradients and quadrupole couplings", "method": {"name": "r²SCAN", "program": "dft", "known_error": "These runs use's own PAW data, which differ from the ground state's."}, "notes": ["The gradients are for atoms at rest. Vzz is the tensor's principal value of largest size. A coupling is the size of eQVzz/h, for the isotope's tabulated quadrupole moment Q (Stone, IAEA, INDC(NDS)-0833, 2021). A site's number counts its element's sites in the structure's order.", "Spin–orbit coupling is left out, which can move the gradients at and beside Pt. In our tests it moved some heavy elements' by next to nothing, and Bi's in Bi₂Se₃ by over half."], "caution": "Some of these results are doubtful; see the notes after them.", "values": {"sites": {"Pt1": {"Vzz_1e21_V_per_m2": -3.3, "asymmetry": 0.0, "Vzz_axis": "along c (along its bonds to Al and Cu)"}, "Pt2": {"Vzz_1e21_V_per_m2": 3.26, "asymmetry": 0.0, "Vzz_axis": "along c (along its bonds to Al and Zn)"}, "Cu": {"Vzz_1e21_V_per_m2": -0.09, "asymmetry": 0.0, "isotope": "63Cu", "quadrupole_coupling_size_MHz": 0.478, "highest_NQR_line_MHz": 0.239}, "Zn": {"Vzz_1e21_V_per_m2": -0.04}, "Al": {"Vzz_1e21_V_per_m2": 0.12, "asymmetry": 0.0, "isotope": "27Al", "quadrupole_coupling_size_MHz": 0.422, "highest_NQR_line_MHz": 0.127}}}, "structure": {"cell": {"a": 4.294, "c": 21.062}, "sites": [["Pt", "6c", 0, 0, 0.1255], ["Pt", "6c", 0, 0, 0.3758], ["Cu", "3a", 0, 0, 0], ["Zn", "3b", 0, 0, 0.5], ["Al", "6c", 0, 0, 0.2522]], "relaxed_in": "r²SCAN", "starting_structure": "a calculated one from the Alexandria database"}, "ground_state": {"method": "r²SCAN", "program": "dft", "energy_above_hull_meV_per_atom": 59, "magnetic_order": "none"}, "notes_on_the_results": {"notes": ["By Löwdin's projections in the DFT code, Pt1's d orbitals hold 9.19 electrons, and dxy + dx²−y² − (dxz + dyz)/2 − dz² is +0.01, with z along the axis of Vzz; Pt2's d orbitals hold 9.17 electrons, and dxy + dx²−y² − (dxz + dyz)/2 − dz² is −0.01, with z along the axis of Vzz. These counts move charge from anions to cations, so they compare only between sites with like neighbours, and to about 0.03 electron. A positive imbalance makes Vzz more positive, but uneven p orbitals, which aren't counted, often outweigh it.", "The gradient at Pt1 and Pt2 is what is left of large parts that cancel.", "At Cu, Zn and Al, a coarser mesh of k-points may change the gradient by up to a quarter, or by 0.04 × 10²¹ V/m² where it is small.", "We haven't compared a gradient at Pt1 and Pt2 with measurement, so the known error doesn't cover it.", "At Zn the asymmetry comes out as 0.00, and 67Zn's coupling and highest NQR line as 0.114 and 0.034 MHz. Only Vzz is given as a value, and it shows only that the gradient is near zero, since in a metal so small a one may be mostly the k-mesh's noise."]}, "run_times": {"this_property": ["r²SCAN single point with electric field gradients (8 atoms, 4,000 k-points): 1.7 min on 4 vCPUs (Intel Xeon).", "r²SCAN single point with electric field gradients on a coarser k-mesh as a check (8 atoms, 1,728 k-points): 40 s on 4 vCPUs (Intel Xeon).", "r²SCAN single point (8 atoms, 864 k-points): 20 s on 4 vCPUs (AMD EPYC).", "Together these used 11 vCPU-minutes."]}}